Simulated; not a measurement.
{"formula": "AuSn4", "space_group": "Ccce", "property": "relaxed structure and ground state", "method": {"name": "LAK", "program": "VASP 6.6.1", "in_general": "The crystal is relaxed with density functional theory in VASP, a plane-wave PAW code, using LAK, a meta-GGA functional, with spin. DFT starts from a learned potential's guess (PET-MAD or PET-OMat) where that lies near the starting structure, and from the starting structure too where the guess goes far. A few collinear magnetic orders are tried wherever a moment survives, and the relaxation keeps the starting symmetry unless such an order lowers it. All this is at 0 K, for perfectly ordered crystals, without zero-point energy, spin–orbit coupling, a Hubbard U or long-range dispersion forces. VASP gives the energies, forces and stresses, and our own optimiser moves the atoms and the cell, with the stress corrected for the finite cutoff."}, "caution": "Some of these results are doubtful; see the notes after them.", "values": {"volume_Å3_per_atom": 28.05, "density_g_per_cm3": 7.95, "formation_energy_eV_per_atom": 0.193, "band_gap_eV": 0.0, "magnetic_order": "none"}, "structure": {"origin_choice": 2, "cell": {"a": 6.824, "b": 12.021, "c": 6.84}, "sites": [["Au", "4a", 0, 0.25, 0.25], ["Sn", "16i", 0.1651, 0.1249, 0.5898]], "relaxed_in": "LAK", "starting_structure": "a calculated one from the Materials Project", "before_relaxation": {"space_group": "Ccce", "origin_choice": 2, "cell": {"a": 6.494, "b": 11.966, "c": 6.567}, "sites": [["Au", "4a", 0, 0.25, 0.25], ["Sn", "16i", 0.1645, 0.119, 0.5827]]}}, "measured": ["Measured at an unlisted temperature, in space group Aea2: a = 6.512 Å, b = 6.516 Å and c = 11.707 Å (Journal of the Less Common Metals, 1984; COD 1510307). The relaxed volume is 12.9% larger. The relaxed crystal is more symmetric than the measured one: its cell's shape differs by strains of up to 1.4%, and its atoms are displaced by up to 0.11 Å."], "notes_on_the_results": {"notes": ["Relaxed AuSn₄: space group Ccce, 10 atoms in the primitive cell, 28.05 Å³ per atom, 7.95 g/cm³", "Neighbours: Au has 8 Sn (4 at 2.95 and 4 at 2.99 Å) [square antiprism]. Sn has 2 Au at 2.95 and 2.99 Å and 9 Sn at 3.14 to 3.76 Å.", "Formation energy: 0.193 eV per atom, from fcc Au (space group Fm-3m) and grey Sn (space group Fd-3m).", "Magnetism: no moments survive from a start with parallel spins.", "Band gap (LAK): none, so it is a metal. The density of states at the Fermi level, averaged over about 0.1 eV, is 0.46 per eV per atom.", "With the PAW file Sn_sv_GW, LAK's forces can be rough on this run's grid, so the atoms' positions and the cell may be slightly off."], "on_the_method": {"caveats": ["With the PAW file Sn_sv_GW, LAK's forces can be rough on this run's grid, so the atoms' positions and the cell may be slightly off."]}}, "run_times": {"this_calculation": ["The learned potential PET-MAD, first guess at the structure, which DFT may not use (10 atoms): 12 s on 4 vCPUs (AMD EPYC).", "VASP, LAK single point (10 atoms, 3×3×3 k-mesh, spin-polarised, light settings): 6.1 min on 4 vCPUs (AMD EPYC).", "VASP, LAK single point (10 atoms, 180 k-points): 4.8 min on 16 vCPUs (AMD EPYC).", "The learned potential PET-OMat, finite-difference Hessian to precondition DFT's relaxation, 2 runs (10 atoms): 11 to 13 s each on 4 vCPUs (AMD EPYC).", "VASP, LAK relaxation, 2 runs (10 atoms): 36 min (96 k-points, 14 steps) and 44 min (180 k-points, 11 steps) on 16 vCPUs (AMD EPYC).", "VASP, LAK single point with band energies (10 atoms, 180 k-points, bands at 100 k-points): 19 min on 16 vCPUs (AMD EPYC).", "Together these used 28 vCPU-hours."]}}